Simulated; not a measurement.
{"formula": "Na3SrB5O10", "space_group": "P-1", "property": "band gap under pressure", "method": {"name": "r²SCAN, from cells of slightly less and more volume with the shape and atoms relaxed, at 0 K", "program": "dft", "known_error": "In our tests of r²SCAN on nine mostly stiff crystals without moments, the gap's dE/d ln V was on average 1.0 eV from the measured one and its dE/dP 7 meV per GPa, though a soft crystal's error per GPa can be many times that."}, "notes": ["The remaining notes are on the crystal's structure and ground state.", "The gap in r²SCAN is typically 20 to 30% too narrow, by our tests."], "values": {"gap_slope_with_pressure_meV_per_GPa": 78.6, "gap_slope_with_log_volume_eV": -4.1, "least_direct_gap_slope_with_log_volume_eV": -4.47, "hydrostatic_bulk_modulus_GPa": 52.2}, "structure": {"cell": {"a": 7.265, "b": 7.565, "c": 9.702, "alpha": 80.89, "beta": 70.58, "gamma": 61.78}, "sites": [["Na", "2i", 0.1526, 0.4959, 0.3359], ["Na", "2i", 0.2058, 0.2822, 0.9479], ["Na", "2i", 0.2777, 0.0161, 0.6147], ["Sr", "2i", 0.213, 0.9475, 0.2751], ["B", "2i", 0.139, 0.6763, 0.5802], ["B", "2i", 0.1603, 0.7496, 0.046], ["B", "2i", 0.3032, 0.6261, 0.7865], ["B", "2i", 0.3874, 0.335, 0.636], ["B", "2i", 0.4919, 0.7713, 0.8774], ["O", "2i", 0.0127, 0.7944, 0.4981], ["O", "2i", 0.0212, 0.7781, 0.1799], ["O", "2i", 0.1579, 0.6512, 0.9376], ["O", "2i", 0.1708, 0.7504, 0.6876], ["O", "2i", 0.2341, 0.4675, 0.564], ["O", "2i", 0.3205, 0.8195, 0.0108], ["O", "2i", 0.3348, 0.1995, 0.1427], ["O", "2i", 0.4091, 0.4122, 0.7479], ["O", "2i", 0.4706, 0.6883, 0.7697], ["O", "2i", 0.4945, 0.8573, 0.3959]], "relaxed_in": "r²SCAN", "starting_structure": "a measured one from the Crystallography Open Database"}, "ground_state": {"method": "r²SCAN", "program": "dft", "energy_above_hull_meV_per_atom": 0, "band_gap_eV": 5.25, "magnetic_order": "none"}, "notes_on_the_results": {"notes": ["With 2% less and more volume (steps of 0.02 in ln V), and the shape and atoms relaxed, the pressure changes by +1.08 and −1.01 GPa, which is a bulk modulus of 52.2 GPa. Each 1% of volume changes a by 0.11%, b by 0.48% and c by 0.24%, and the angles too.", "The r²SCAN gap changes by +85 meV when squeezed and by −79 meV when stretched, so dE/d ln V is −4.10 eV and dE/dP is 78.6 meV per GPa.", "The least direct gap changes by +87 meV when squeezed and by −92 meV when stretched, so its dE/d ln V is −4.47 eV and its dE/dP is 85.7 meV per GPa."]}, "run_times": {"this_property": ["r²SCAN relaxation in a fixed cell, 11 runs (38 atoms, 100 k-points): from 29 s (3 steps) to 91 s (6 steps) on 16 vCPUs (AMD EPYC), summing to 11 min.", "r²SCAN single point with band energies, 3 runs (38 atoms, 24 k-points, bands at 53 k-points): 18 to 21 s each on 16 vCPUs (AMD EPYC), summing to 58 s.", "Together these used 3.1 vCPU-hours."]}}